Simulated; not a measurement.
{"formula": "Ba2MgSi2O7", "space_group": "P-42_1m", "property": "point defect", "of": {"defect": "Pm on Ba's site"}, "method": {"name": "r²SCAN supercell at one k-point, searched from several starting structures in PBEsol, corrected for its size, and set against HSE06's band edges, with the 4f electrons of Pm held in the core, as many as Pm³⁺ has", "program": "VASP 6.6.1, with our DFT code for the band edges and the permittivity, and pydefect 0.10.1 for the correction", "known_error": "This sort of defect wasn't checked systematically, but donors' levels deeper than 0.1 eV were 0.4 eV from measured ones on average, and anion vacancies' 0.6 eV; any level at which the 4f shell of Pm gains or loses an electron is missing, and so is any charge that needs one; formation energies were 0.5 eV off for Schottky and Frenkel pairs, nearly all in halides, and a like calculation of neutral oxygen vacancies was 0.8 eV off."}, "notes": ["Charges from +1 to −1 were calculated, in a supercell of 48 atoms whose images lie 9.8 Å apart. There, at one mean-value k-point, away from Γ, VASP relaxed eleven defect structures with PBEsol, and then, with r²SCAN, the best at each charge that the defect held. A relaxation stops, often at its first step in the second functional, once it is predicted to gain under 4 meV more in the first or 8 meV in the second, and that gain is counted. One that runs out of steps may have up to 50 meV left. The size correction (after Kumagai and Oba) uses a static permittivity of 7.4 to 8.0 by axis.", "Only the nearest neighbours are listed, so longer bonds may be left out.", "The remaining notes are on the crystal's structure and ground state.", "The gap in r²SCAN is typically 20 to 30% too narrow, by our tests."], "caution": "Some of these results are doubtful; see the notes after them.", "structure": {"cell": {"a": 8.214, "c": 5.424}, "sites": [["Ba", "4e", 0.1648, 0.6648, 0.4899], ["Mg", "2a", 0, 0, 0], ["Si", "4e", 0.3629, 0.8629, 0.0448], ["O", "2c", 0, 0.5, 0.8616], ["O", "4e", 0.3593, 0.8593, 0.7487], ["O", "8f", 0.0778, 0.1944, 0.8226]], "relaxed_in": "r²SCAN", "starting_structure": "a calculated one from the Materials Project"}, "values": {"stable_charges": null, "transition_levels": null}, "ground_state": {"method": "r²SCAN", "program": "our DFT code", "energy_above_hull_meV_per_atom": 0, "magnetic_order": "none"}, "notes_on_the_results": {"notes": ["The band edges are HSE06's, by our DFT code, 6.3 eV apart. Aligned by the mean electrostatic potential, HSE06's valence-band top lies 0.81 eV below r²SCAN's, and its conduction-band bottom 0.29 eV above r²SCAN's, whose gap is 5.17 eV with the supercell's settings. Unless it is said below, a deep level stays put while those edges move, so its depth changes by that edge's shift.", "The defect's levels aren't settled, since at a charge of −1 the whole cell rearranged. Started from the same rearrangement, the perfect supercell gains nothing that matters in PBEsol, so the rearrangement is the defect's own, and reaches too far for this cell.", "The study goes on without counting those runs of the defect, so none of the numbers below is settled. As the Fermi level rises through the gap, the defect's charge goes from +1 to 0. (+1/0) lies 5.51 eV above the valence-band top and 0.76 eV below the conduction-band bottom: its electron traps itself on a single Pm (one with 8 O neighbours). That comes from the closed shell's own orbital, counted from the band edge, which avoids the self-interaction that spreads such a carrier. This level moves with that edge, so HSE06's shift is no part of its depth. A missing state could only deepen the donor level.", "At a charge of +1, it has 8 O at 2.42 to 2.78 Å, where Ba had 8 O at 2.66 to 2.93 Å. At a charge of 0 the defect has the trapped electron. 88% of its orbital is on one Pm. The Pm's 8 bonds to O, of 2.42 to 2.78 Å, lengthen by between 0.07 and 0.18 Å.", "Formation energy, not settled: −0.94 eV with the Fermi level in mid-gap (−4.07 eV at the valence-band top and 1.44 eV at the conduction-band bottom), under the conditions of growth that favour the defect most, with chemical potentials, counted from the elements at 0 K, of −2.75 eV for Pm and −2.36 eV for Ba, in equilibrium with elemental Si, solid Mg₂SiO₄ from the Materials Project and solid Pm₂SiO₅ (structure by analogy). Where the energy is below zero, the defect would form until it had moved the Fermi level.", "At a charge of 0 the defect can capture a hole from the valence-band top, which frees 5.51 eV. Its luminescence isn't settled, since its levels aren't, so these numbers are only for information. The atoms then move, by 2.2 amu^½ Å in mass-weighted distance, and give 1.08 eV to phonons, so the emission peaks at 4.43 eV. Of that relaxation, 0.50 eV is the correction for the cell's size, mostly for the ions' polarisation beyond it. The motion and its forces are only those within the cell. By the forces that set off that motion, the phonons' mean energy is 59 meV, and so the Huang–Rhys factor is 18. That makes the band 0.60 eV wide at half its height in the cold, and 0.66 eV at 300 K. The two states' parabolas cross 4.5 eV up, which is the classical barrier to capture without light. Any error in HSE06's gap passes into these energies.", "At a charge of −1 at least one starting structure didn't settle, or rearranged the whole cell, and is left out. The 4f electrons of Pm are held in the core, so any band edge, level or trapping that they would bring is left out.", "These further numbers aren't settled. A state at a charge of −1 isn't counted, since the whole cell rearranged. If it is counted, then by r²SCAN's own states, at +1, 0 and −1, without the trapped one, (0/−1) lies 0.16 eV below the conduction-band bottom."]}, "run_times": {"this_property": ["Our DFT code, r²SCAN single point (24 atoms, 24 k-points): 11 s on 4 vCPUs (AMD EPYC).", "Our DFT code, HSE06 single point with band energies (24 atoms, 16 k-points, bands at 1 k-point): 58 s on 16 vCPUs (AMD EPYC).", "Our DFT code, r²SCAN single point with band energies (24 atoms, 54 k-points, bands at 4 k-points): 17 s on 4 vCPUs (AMD EPYC).", "Our DFT code, r²SCAN DFPT Γ-point phonons, permittivity and Born charges with their ground state (24 atoms, 24 k-points, further k-points of its own for the field's response): 50 s on 16 vCPUs (AMD EPYC).", "pydefect, finite-size charge corrections, 17 runs: 2 to 3 s each on 4 vCPUs (AMD EPYC), summing to 40 s.", "Its runs, timed or not, include those on the perfect crystal, and any on an element, but not those behind its hull of competing phases."]}}